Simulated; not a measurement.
{"material": "amorphous Si₅₀Mg₄₀Li₁₀ oxide", "nominal_atomic_percent": {"Li": 4.08, "Mg": 16.33, "O": 59.18, "Si": 20.41}, "how_its_cells_were_made": "The learned potential PET-MAD-S 1.6 cooled 6 melts of about 98 atoms (starting temperature 3900 to 4200 K) at 110 to 120 K/ps, with its pressure corrected to DFT's, to 45% of their starting temperature, and then to 300 K in a few ps. VASP, in r²SCAN+rVV10 without spin, then relaxed each glass's atoms and volume at 0 K. Springs kept the hot anions from pairing. So fast a quench leaves more disorder than a real glass has, and the composition may really crystallise or unmix.", "cell": "Number 6 of 6. One cell's values scatter about the glass's.", "atoms_in_the_cell": {"Li": 4, "Mg": 16, "O": 58, "Si": 20}, "structure": {"method": "A learned potential's quench, last relaxed in r²SCAN+rVV10 by our DFT code.", "cubic_cell_side_angstrom": 10.6, "positions_angstrom": {"Li": [[0.53, 6.26, 2.53], [5.09, 0.33, 9.08], [2.51, 9.72, 1.15], [8.28, 6.76, 1.68]], "Mg": [[2.59, 5.59, 7.75], [3.22, 5.33, 2.21], [3.68, 10.4, 5.93], [8.19, 0.16, 1.76], [1.29, 3.75, 4.79], [6.08, 6.3, 3.76], [8.71, 5.93, 5.35], [5.0, 3.01, 4.39], [5.13, 7.88, 6.36], [5.68, 8.79, 1.83], [8.67, 4.33, 7.83], [10.25, 1.47, 10.37], [10.16, 8.48, 3.78], [0.56, 0.42, 4.07], [3.2, 2.76, 10.02], [4.72, 2.37, 7.34]], "O": [[4.28, 1.15, 0.05], [10.38, 6.66, 4.65], [9.6, 8.82, 7.72], [10.5, 2.19, 4.81], [3.02, 3.67, 1.2], [1.24, 7.74, 6.67], [0.05, 9.62, 5.34], [4.25, 6.56, 3.27], [6.27, 1.08, 7.79], [8.52, 9.85, 3.65], [10.01, 3.47, 8.88], [6.23, 6.28, 5.66], [9.6, 10.16, 0.54], [2.09, 6.44, 1.17], [4.08, 8.68, 4.95], [0.86, 8.43, 0.04], [6.53, 8.22, 3.58], [6.25, 0.03, 1.54], [6.13, 2.62, 1.16], [2.05, 4.14, 8.98], [8.6, 1.86, 0.73], [4.95, 8.24, 9.87], [5.99, 4.29, 3.35], [9.83, 7.7, 1.95], [0.5, 3.41, 0.53], [4.4, 6.22, 7.37], [1.18, 10.22, 7.65], [8.96, 6.23, 7.35], [8.91, 4.0, 5.9], [1.99, 7.47, 4.03], [7.01, 7.79, 0.65], [2.58, 7.17, 9.17], [7.13, 7.84, 8.41], [7.99, 1.51, 5.75], [1.18, 4.47, 2.92], [8.04, 5.75, 3.51], [7.97, 4.38, 1.42], [8.18, 7.99, 5.71], [7.38, 3.58, 9.66], [4.38, 1.48, 2.73], [0.36, 5.86, 9.86], [8.28, 2.94, 3.59], [4.08, 9.0, 7.52], [2.87, 9.75, 9.62], [6.62, 9.85, 5.75], [1.62, 1.83, 2.41], [1.77, 5.35, 5.89], [2.5, 0.46, 4.45], [3.33, 1.06, 7.77], [5.96, 5.83, 9.92], [3.74, 8.91, 2.29], [5.22, 1.36, 5.51], [4.74, 3.52, 9.01], [4.8, 3.92, 6.1], [1.5, 1.35, 9.72], [0.67, 9.72, 2.49], [6.64, 4.72, 7.67], [3.04, 3.02, 4.24]], "Si": [[1.54, 3.37, 1.78], [3.62, 8.47, 8.96], [10.48, 9.01, 1.23], [3.52, 8.0, 3.61], [1.23, 6.77, 5.33], [6.59, 0.83, 6.24], [0.34, 9.13, 6.83], [0.58, 4.23, 9.64], [6.37, 7.41, 9.85], [8.45, 7.73, 7.38], [2.2, 0.35, 8.69], [5.23, 1.27, 1.32], [5.46, 5.26, 6.63], [7.58, 3.04, 0.58], [2.92, 1.62, 3.45], [7.57, 4.29, 3.01], [7.47, 9.05, 4.59], [1.47, 6.94, 10.42], [8.96, 2.63, 5.06], [6.05, 4.4, 9.17]]}}, "density": {"method": "The volume that VASP's r²SCAN+rVV10 gave after the learned potential's quench.", "known_error": "It was 4% from the measured density (root mean square) in 45 oxide glasses and dense films.", "g_per_cm3": 2.66}, "thermal_conductivity": {"method": "Calculated by the harmonic theory of Allen and Feldman, in r²SCAN+rVV10 without spin, by our plane-wave PAW DFT code. That relaxed the cell's atoms again at its volume, to 0.003 eV/Å, and found its force constants by perturbation theory, at 500 eV and Γ. They were interpolated to 4×4×4 wavevectors, with the long-ranged forces of the Born charges. A mode's diffusivity sums its couplings to the others by the heat flux, and we gave that sum's delta function a Gaussian's standard deviation of 1.4 meV, which is four spacings of the lower half of the modes. The modes have Bose–Einstein statistics, and the structure is frozen at every temperature. Anharmonicity, the long free paths of sound waves, any electrons' heat and a film's interfaces are left out.", "known_error": "It usually reads low, and it failed its check on films. For about 55 bulk oxide glasses at room temperature, it gave a median 0.8 of the measured value, and 0.65 to 1.1 for eight in ten. About a quarter of those were measured as diffusivities, which we multiplied by our own heat capacities. For 19 oxide and nitride films the median was 0.8 too, but that range was 0.5 to 1.6, and it predicted the changes between one laboratory's films no better than assuming none. In–Zn and In–Ga–Zn oxides read 0.45 to 0.75, and no oxide of Hf or Zr could be checked. Other temperatures are nearly unchecked, and the cold values can be much lower still, as Si₃N₄'s was at 100 K.", "at_300_k_w_per_m_k": 1.08, "along_x_y_and_z_at_300_k_w_per_m_k": [1.12, 1.11, 0.998], "by_temperature_w_per_m_k": {"100 K": 0.502, "150 K": 0.73, "200 K": 0.887, "250 K": 0.997, "300 K": 1.08, "400 K": 1.18, "500 K": 1.24, "600 K": 1.28}}, "dielectric_response": {"method": "Perturbation theory in r²SCAN+rVV10 by our DFT code, on a shifted 2×2×2 mesh, with the ions' part from the harmonic modes at Γ. One soft mode can dominate that part in a cell.", "known_error": "These weren't themselves checked against measurements. In 356 oxide cells both constants were a median 2% above those of a method in VASP, whose static constant erred by about 25% against measured oxides. That one was 1.6 to 1.8 times too high for five of nine films with much La or Zr, and only 0.4 to 0.6 of the four highest measured constants, those of Nb₂O₅, SrTa₂O₆, LaLuO₃ and a bismuth borate.", "electronic_dielectric_constant": 2.49, "static_dielectric_constant": 6.94, "mean_born_charges_e": {"Li": 1.09, "Mg": 2.02, "O": -1.68, "Si": 3.04}}, "run_times": ["r²SCAN+rVV10 relaxation, perturbation theory with a field and Allen–Feldman sums in our DFT code (98 atoms): 365 s on 16 vCPUs (AMD EPYC)."]}